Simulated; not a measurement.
{"formula": "Ba3Zn2Sn3", "space_group": "Cmcm", "property": "electric field gradients and quadrupole couplings", "method": {"name": "r²SCAN", "program": "dft", "known_error": "In our tests on 74 crystals, 83 quadrupole couplings of various elements lay typically 10% from the measured ones, and within 25% four times in five, though small ones can be far off."}, "notes": ["The gradients are for atoms at rest. Vzz is the tensor's principal value of largest size. A coupling is the size of eQVzz/h, for the isotope's tabulated quadrupole moment Q (Stone, IAEA, INDC(NDS)-0833, 2021). A site's number counts its element's sites in the structure's order.", "Spin–orbit coupling is left out, which can move the gradients at and beside Sn. In our tests it moved some heavy elements' by next to nothing, and Bi's in Bi₂Se₃ by over half.", "At Ba1, Ba2, Sn1 and Sn2, a coarser mesh of k-points may change the gradient by up to a quarter, or by 0.04 × 10²¹ V/m² where it is small."], "caution": "Some of these results are doubtful; see the notes after them.", "values": {"sites": {"Ba1": {"Vzz_1e21_V_per_m2": -9.28, "asymmetry": 0.91, "isotope": "137Ba", "quadrupole_coupling_size_MHz": 53.0, "highest_NQR_line_MHz": 29.9}, "Ba2": {"Vzz_1e21_V_per_m2": -2.92, "asymmetry": 0.03, "isotope": "137Ba", "quadrupole_coupling_size_MHz": 16.7, "highest_NQR_line_MHz": 8.34}, "Zn": {"Vzz_1e21_V_per_m2": 7.27, "asymmetry": 0.03, "Vzz_axis": "at 88° to its shortest bond (to Sn)", "isotope": "67Zn", "quadrupole_coupling_size_MHz": 21.4, "highest_NQR_line_MHz": 6.43}, "Sn1": {"Vzz_1e21_V_per_m2": 5.74, "asymmetry": 0.47}, "Sn2": {"Vzz_1e21_V_per_m2": -12.8, "asymmetry": 0.77}}}, "structure": {"cell": {"a": 4.737, "b": 12.815, "c": 17.752}, "sites": [["Ba", "4c", 0, 0.0481, 0.25], ["Ba", "8f", 0, 0.3512, 0.0958], ["Zn", "8f", 0, 0.3648, 0.6214], ["Sn", "4c", 0, 0.7608, 0.25], ["Sn", "8f", 0, 0.0811, 0.0558]], "relaxed_in": "r²SCAN", "starting_structure": "a calculated one from the Alexandria database"}, "ground_state": {"method": "r²SCAN", "program": "dft", "energy_above_hull_meV_per_atom": 78, "magnetic_order": "none"}, "notes_on_the_results": {"notes": ["Among the atoms of Zn, Vzz lies along 2 different directions.", "Where the asymmetry is near 1, Vzz's sign and axis say little."]}, "run_times": {"this_property": ["r²SCAN single point with electric field gradients, 2 runs (16 atoms): 19 s (192 k-points) and 32 s (450 k-points) on 16 vCPUs (Intel Xeon)."]}}